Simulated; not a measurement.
{"formula": "LaCu2Al3", "space_group": "Cmcm", "property": "orbital make-up of the electronic states", "method": {"name": "r²SCAN, with Löwdin's projections of the states", "program": "our DFT code", "known_error": "In our tests on 61 crystals, our DFT code and VASP agreed within 0.05 eV on a centre and 1 point on a share nine times in ten, but another choice of orbitals often changes a share by 10 to 60% of itself, and typically moves a centre by 0.1 eV, or by 0.3 for an early metal's d and 0.7 for a metal's p."}, "notes": ["Our DFT code projects the states on free atoms' orbitals, made orthogonal by Löwdin's method, and our own script averages over energy, so counts and shares are approximate.", "A shell's centre is the mean energy of the middle 80% of its filled states, over all its element's atoms, and its marks are the means around their 10% and 90% points. Its count includes its share of the bonds, so a formally empty shell has one too.", "Energies are from the Fermi level, and states are counted down to −12 eV, or −17 for La 5d and Al 3p. A shell may have gaps between its marks, so its centre is a mean and needn't be a level. Weight in a distant band can pull a mark far out, and the centre too.", "Densities of states are of both spins, and are converged to about 5%, except beside narrow peaks and in dips. Those at the Fermi level are averaged over about 0.1 eV, so beside a steep edge they take in its tail.", "The rest of the states lies in shells that aren't named, such as most elements' outer s, or in no orbital, as between the atoms. Most metals' empty p shells aren't projected on, so their neighbours' counts and shares take in part of that weight.", "The d shell of La is wide enough to take in part of the neighbours' states, so its weight in the filled states and at the Fermi level can be too high.", "The f shell of La is empty in the free atom, so its count is mixed in from other states, and its weight in the filled states and at the Fermi level depends much on the projection."], "values": {"filled_shells": {"La 5d": {"electrons_per_atom": 2.4, "centre_eV": -2.24, "lower_mark_eV": -6.2, "upper_mark_eV": -0.4}, "La 4f": {"electrons_per_atom": 0.1, "centre_eV": -1.73, "lower_mark_eV": -4.9, "upper_mark_eV": -0.2}, "Cu 3d": {"electrons_per_atom": 9.7, "centre_eV": -4.07, "lower_mark_eV": -5.0, "upper_mark_eV": -3.0}, "Al 3p": {"electrons_per_atom": 2.4, "centre_eV": -3.41, "lower_mark_eV": -7.2, "upper_mark_eV": -0.9}}, "states_at_the_fermi_level_per_eV_per_atom": 0.31, "mean_states_per_eV_per_atom_in_ranges_from_the_fermi_level": {"−1.5 to 0 eV": 0.34, "−0.3 to 0 eV": 0.27, "0 to 0.3 eV": 0.36, "0 to 1.5 eV": 0.53}, "shares_at_the_fermi_level_percent": {"La 5d": 45, "Al 3p": 29, "Cu 3d": 8, "La 4f": 5, "the rest": 14}, "states_at_the_fermi_level_per_eV_per_atom_of_its_element": {"La 5d": 0.84, "La 4f": 0.09, "Cu 3d": 0.073, "Al 3p": 0.18}}, "structure": {"cell": {"a": 10.465, "b": 8.061, "c": 5.078}, "sites": [["La", "4c", 0, 0.1643, 0.25], ["Cu", "8e", 0.2979, 0, 0], ["Al", "4c", 0, 0.5681, 0.25], ["Al", "8g", 0.1946, 0.777, 0.25]], "relaxed_in": "r²SCAN", "starting_structure": "a calculated one from the Alexandria database"}, "ground_state": {"method": "r²SCAN", "program": "our DFT code", "energy_above_hull_meV_per_atom": 47, "magnetic_order": "none"}, "notes_on_the_results": {"notes": ["Within 1.5 eV of the Fermi level the density of states, per eV and atom and averaged over about 0.1 eV, is highest (0.91) at the upper end of that range. Within 1.5 eV of the Fermi level it is lowest (0.24) at −0.30 eV.", "The remaining notes are on the crystal's structure and ground state.", "The crystal lies 47 meV per atom above another structure of this formula, one built by analogy with a form of TbCu₂Al₃, in space group P6/mmm."]}, "run_times": {"this_property": ["Our DFT code, r²SCAN single point with density of states (12 atoms, 252 k-points, 1,573-point k-mesh for the density of states): 58 s on 16 vCPUs (Intel Xeon)."]}}